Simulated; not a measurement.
{"formula": "ZrMnPt2", "space_group": "I4/mmm", "property": "electric field gradients and quadrupole couplings", "method": {"name": "r²SCAN", "program": "dft", "known_error": "These runs use the DFT code's usual PAW data, as the ground state did."}, "notes": ["The gradients are for atoms at rest. Vzz is the tensor's principal value of largest size. A coupling is the size of eQVzz/h, for the isotope's tabulated quadrupole moment Q (Stone, IAEA, INDC(NDS)-0833, 2021).", "Spin–orbit coupling is left out, which can move the gradients at and beside Pt. In our tests it moved some heavy elements' by next to nothing, and Bi's in Bi₂Se₃ by over half.", "We haven't compared a gradient at Pt with measurement, so the known error doesn't cover it.", "The gradients are those of the magnetic state, whose order, uneven filling of the orbitals or slight distortion can give a site a gradient or an asymmetry that the structure's symmetry forbids. Where it makes a site's atoms differ, the largest is given. An NQR line leaves out the hyperfine field of that order, which would split it.", "The remaining notes are on the crystal's structure and ground state.", "r²SCAN can give a metal moments that are too large, or that the real one lacks, and can choose the wrong order."], "caution": "Some of these results are doubtful; see the notes after them.", "values": {"sites": {"Zr": {"Vzz_1e21_V_per_m2": -1.31, "asymmetry": 0.0, "isotope": "91Zr", "quadrupole_coupling_size_MHz": 5.56, "highest_NQR_line_MHz": 1.67}, "Mn": {"Vzz_1e21_V_per_m2": -0.31, "asymmetry": 0.0, "isotope": "55Mn", "quadrupole_coupling_size_MHz": 2.44, "highest_NQR_line_MHz": 0.731}, "Pt": {"Vzz_1e21_V_per_m2": -10.7, "asymmetry": 0.0, "Vzz_axis": "along c"}}}, "structure": {"cell": {"a": 4.124, "c": 7.765}, "sites": [["Zr", "2a", 0, 0, 0], ["Mn", "2b", 0, 0, 0.5], ["Pt", "4d", 0, 0.5, 0.25]], "relaxed_in": "r²SCAN", "starting_structure": "a calculated one from the Alexandria database"}, "ground_state": {"method": "r²SCAN", "program": "dft", "energy_above_hull_meV_per_atom": 74, "magnetic_order": "antiferromagnetic"}, "notes_on_the_results": {"notes": ["By Löwdin's projections in the DFT code, Pt's d orbitals hold 8.98 electrons, and dxy + dx²−y² − (dxz + dyz)/2 − dz² is −0.05, with z along the axis of Vzz. These counts move charge from anions to cations, so they compare only between sites with like neighbours, and to about 0.03 electron. A positive imbalance makes Vzz more positive, but uneven p orbitals, which aren't counted, often outweigh it.", "The gradient at Pt is what is left of large parts that cancel.", "At Zr and Mn, a coarser mesh of k-points may change the gradient by up to a quarter, or by 0.04 × 10²¹ V/m² where it is small."]}, "run_times": {"this_property": ["r²SCAN single point with electric field gradients (8 atoms, 3,072 k-points, spin-polarised): 60 s on 16 vCPUs (Intel Xeon).", "r²SCAN single point with electric field gradients on a coarser k-mesh as a check (8 atoms, 1,440 k-points, spin-polarised): 68 s on 4 vCPUs (Intel Xeon).", "r²SCAN single point (8 atoms, 648 k-points, spin-polarised): 74 s on 4 vCPUs (Intel Xeon).", "Together these used 25 vCPU-minutes."]}}